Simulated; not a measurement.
{"formula": "Cs2KCoCl6", "space_group": "Immm", "property": "effective masses", "method": {"name": "r²SCAN+U+rVV10 without spin–orbit coupling or phonons, as the bare bands' conductivity masses, averaged over each edge's carriers at 300 K", "program": "The DFT code and BoltzTraP2 26.3.1"}, "notes": ["A carrier's mass is the harmonic mean over directions.", "The distance to the next band is the least at one k-point, among the states within 0.1 eV of the edge.", "The masses are averaged over magnetic domains.", "The moments are held in their order, which a real crystal may have lost at 300 K. Another order, even of nearly the same energy, can halve or double a heavy mass.", "Values are capped at 50 mₑ. A heavier mass is only rough, and the interpolation's noise can make it far too light.", "These masses can depend strongly on the U, and with the same U two codes differed by a quarter in one of our tests. Real carriers in such a crystal may hop as small polarons, which are left out.", "The remaining notes are on the crystal's structure and ground state.", "In our tests on five chlorides and bromides, the gap in r²SCAN with a U was up to 1.5 eV too narrow.", "r²SCAN+U+rVV10 can choose the wrong magnetic order, or give one to a crystal that really has none.", "With a U, an order of the d orbitals can distort a crystal far more than it really does."], "caution": "Some of these results are doubtful; see the notes after them.", "values": {"electron_mass_mₑ": 28, "electron_masses_by_direction_mₑ": {"along b": 21, "along c": 25, "along a": "over 50"}, "electron_density_of_states_mass_mₑ": 9.8, "effective_density_of_conduction_states_at_300_K_per_cm3": 7.6e+20, "distance_to_the_next_conduction_band_of_its_spin_eV": 0.45, "hole_mass_mₑ": 4.2, "hole_masses_by_direction_mₑ": {"along c": 2.9, "along b": 5.3, "along a": 5.6}, "hole_density_of_states_mass_mₑ": 8.7, "effective_density_of_valence_states_at_300_K_per_cm3": 6.5e+20, "distance_to_the_next_valence_band_of_its_spin_eV": 0.0}, "structure": {"cell": {"a": 7.448, "b": 7.493, "c": 10.633}, "sites": [["Cs", "4i", 0, 0, 0.2503], ["K", "2b", 0, 0.5, 0.5], ["Co", "2d", 0.5, 0, 0.5], ["Cl", "4j", 0.5, 0, 0.2754], ["Cl", "8n", 0.2223, 0.2764, 0]], "relaxed_in": "r²SCAN+U+rVV10 (U = 2.3 eV on Co)", "starting_structure": "a calculated one from the Alexandria database"}, "ground_state": {"method": "r²SCAN+U+rVV10", "program": "dft", "energy_above_hull_meV_per_atom": 44, "magnetic_order": "antiferromagnetic"}, "notes_on_the_results": {"notes": ["Electrons: 20.8 mₑ along b, 24.7 along c and 50 along a, with a harmonic mean of 27.7. Their density-of-states mass, with all bands and valleys, is 9.76 mₑ. At the edge's own wavevector, the next band of its spin lies 0.61 eV higher. Among the states within 0.1 eV of the edge, that vertical distance falls to about 0.45 eV.", "Two bands of one spin meet at the valence top.", "The gap of these bands, 1.24 eV, is well under HSE06's, 2.28, but HSE06 can overstate the gaps of such compounds, so either may be the nearer.", "The magnetic cell is twice as large as the crystal's primitive cell. That folds the bands, so the next band can be the same one, brought from another wavevector.", "The remaining notes are on the crystal's structure and ground state.", "The crystal's structure is within 0.1 Å of space group Fm-3m.", "The crystal's relaxation began in space group Fm-3m with 10 atoms in the primitive cell, and didn't keep that symmetry."], "on_the_method": {"known_error": "We have no test on magnets or on bands as narrow as its electrons' and holes', whose masses depend strongly on the functional and the U, and whose real carriers often hop as small polarons."}}, "run_times": {"this_property": ["r²SCAN+U+rVV10 single point with band energies, 5 runs (20 atoms, 64 k-points, spin-polarised): from 71 s (bands at 32 k-points) to 4.4 min (bands at 320 k-points) on 16 vCPUs, summing to 15 min.", "BoltzTraP2, band interpolation and Boltzmann transport (20 atoms, 24 bands, 489 irreducible k-points): 5 s on 4 vCPUs (AMD EPYC).", "Together these used 4.1 vCPU-hours."]}}